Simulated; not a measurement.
{"film": "RuAl", "face": "RuAl(110)", "precursor": "Ru(CO)5", "co_reactants": ["AlH3(N(CH3)3)"], "about": "A calculated cycle of thermal atomic layer deposition (ALD), in growth on one face of the film itself, so it says nothing of nucleation on another material. Its values are calculated, and use a measurement only where they say so. The precursor and the process may never have been tried, and volatility wasn't calculated. * marks an adsorbed species, (g) a gas and (s) a solid. Formulas show which atoms are joined, and no multiple bonds.", "caveat": "In rev-vdW-DF2's tests of this slab with Cl, CO and an adatom, a finer k-mesh than the energies' moved an energy of adsorption by up to 0.007 eV (0.4%), a wider cell (where the site was the same) by 0.01 eV (0.6%), and more held layers by 0.05 eV (2.7%), where the percentages are of those energies' mean size. The clean slab has no moment in rev-vdW-DF2, but r²SCAN+rVV10 has a magnetic state that is 1 meV an atom lower, which isn't used.", "series": ["Thermal ALD on RuAl(110) with AlH3(N(CH3)3), in which the metal's precursor changes", "Thermal ALD on RuAl(110) from Ru(CO)5, in which the co-reactant changes", "Thermal ALD from Ru(CO)5 and AlH3(N(CH3)3), in which the film or its face changes"], "conditions": "Ru(CO)5 at 10 Pa for 2 s, then AlH3(N(CH3)3) at 100 Pa for 10 s, each followed by 5 s in vacuum.", "method": {"slab": "The slab was cut from the crystal at rev-vdW-DF2's lattice (a = 2.993 Å), and is 6.3 Å thick, with its lowest 50% of atoms held and Al and Ru outermost. In rev-vdW-DF2 its surface energy is 42% above that of the lowest face that was tried, (100), at chemical potentials midway between those of the film's equilibria with its two neighbouring solids.", "dft": "Plane-wave PAW DFT in our DFT code. Each adsorbed fragment and each step was calculated alone on a slab about 11 to 14 Å wide. Learned potentials proposed poses and paths, and rev-vdW-DF2 gave the structures and the adsorbates' harmonic vibrations. r²SCAN+rVV10, optB88-vdW and RPBE are single points on those. optB88-vdW is close kin to rev-vdW-DF2, so their agreement shows little. RPBE has no dispersion, and can leave a molecule unbound on those structures, which acts as a false barrier to its landing, so its kinetics means little for bulky precursors. r²SCAN+rVV10 would make this slab a magnet, so for states with a moment it ran without spin, and rev-vdW-DF2's change with spin was added. ", "network": "The steps were listed by rule: the loss of each ligand, the scissions of small fragments, chosen transfers of H and of ligands, and the ways to volatile products. A step outside that list may be faster. A metal complex or silane that any of our cycles doses is taken only in the pose in which it lands, even where a step makes it on the face. Some have a form that is lower by 0.2 to about 2 eV, so such a step can be far too slow. A larger ligand breaks down only by the one or two routes that a rough search with the learned potential PET-MAD found easiest, and takes H in one order. That choice matters: for one Ru precursor, adding other cycles' carbon fragments cut the growth 7 to 600 times, and the precursor's own deposition thousands of times. The co-reactant by itself runs on all this cycle's steps, which depend on the precursor's ligands, so its own deposit, and whether growth counts as self-limited, can differ greatly between cycles on one face.", "rates": "Harmonic transition-state theory, on the adsorbates' own modes less a saddle's lowest, with those under 50 cm⁻¹ raised to that, and ideal gases with their full entropy. There's no tunnelling, and equivalent paths count once. Diffusion and a molecule's landing in its adsorbed state are assumed to have no barrier. An atom joins or leaves a solid, with no barrier, as a bare adatom. On a flat face a lone one usually lies well above the solid, so the last ligand may leave more easily at a real step or island. A metal atom can also do so with one of the face's O, as at a kink, and in a further run with one halogen. Either can give etching, which may or may not be real. Where DFT's layers of a compound film's own elements, or of Al or Zn, gather into islands, atoms also pass straight between those and the solids, which can speed etching as well as growth, though a step's values are a lone adatom's. Other atoms first have to leave theirs.", "simulation": "Our own mean-field rate equations, with 15 sites a nm² and nothing fitted to measurements, ran from the clean face for up to 100 cycles. Residues can go on building up for thousands, so even a growth that isn't marked as still changing may later fall, or stop. By-products never return, one with a metal, Si or B but no C or H leaves no faster than its vapour pressure in that functional allows (where it isn't also a reactant, and the calculated solids and 100 Pa of O2 can make it up; RPBE's is often many powers of ten above the others', and can give false etching), and the face keeps its structure. In a cycle, residues stay on top and block the face, and a solid that their chemical potentials favour is only noted. The precursor was also run by itself, on the steps that all its cycles on this face share, and once more with its metal's carbides, nitrides, oxides and phosphides free to grow and one atomic layer of the film within reach. Any carbon of its own can also become graphite, with no barrier, in a third such run, and in no other. In those three its own O, and its N except on a nitride, are crowded as its other fragments are. No other solid has a surface of its own, so the model can miss the growth of an oxide that ends a real window. The cycles ended sooner only where they repeated exactly, or were very slow to integrate. Any others are marked as still changing if their deposit varied by over 5% plus 0.005 atoms a nm² in the last 30, unless they swing. A swing's mean can depend on the time steps. The metal and each calculated compound of the film's two elements can grow, with no barrier to nucleation or to mixing, though a bare metal atom reaches a compound only through its pure solid, and one atomic layer of the earlier film can react in each cycle, or in the whole of a reactant's run by itself. Many windows rest on that depth. Bare foreign adatoms that are under 1e-20 a site name no solid, unless the face also holds islands of them, or bare carbon chains.", "crowding": "A fragment's binding weakens as in DFT's layers of it, or of one with the same two or more atoms other than H, and steeply beyond the densest, which a small cell can make too sharp for a large ligand. Any other, and NH3, is raised by the layer's spreading pressure times its van der Waals footprint, and if it's volatile by at most its binding. Any attraction in DFT's layers is left out, unless single atoms gather into islands. A gas with a calculated vapour pressure counts as volatile above 1e-4 Pa, a sharp switch that can itself start or stop the growth. Only this cycle's own layers lend their curves, so another cycle on this face may crowd the same fragment differently. A molecule that may lie on top of the layer takes almost no room, so one that evaporates slowly can pile up past a layer. A metal complex's saddle is raised as its reactants are, and any other by the mean of its two sides. There are no hydrogen bonds between unlike species, so NH3 and H2O are hindered too much. In 5678 of our rev-vdW-DF2 calculations of a fragment or a saddle in a layer of another, made after this rule was chosen, the mean rise was 0.52 eV, and 0.80 eV by this rule, whose mean error was 0.50 eV (77% of the rises' mean size). 40% of those layers were of O, CO, Cl or F, and 75% on pure metals. A full layer can jam, since a step's products need their whole size in it, which can give a false lack of growth. Growth can be very sensitive to those sizes: making one residue 7% smaller cut one cycle's a hundredfold, and giving fragments that differ only in H their own sizes, in place of one, moved some onsets by over 200 K, in several functionals alike. The model also assumes that H crowds only H, that bare metal atoms crowd only each other, that a co-reactant's own O, N, halogen, Si, B, Al or Zn species crowd only each other (but for O beside a halide or oxide precursor), and that all the rest crowd each other. In DFT's layers those groups do crowd each other. The assumption stands in for a real layer's defects and for reactions on top of it, so the groups' amounts can add up to more than a real face holds. One further run has a single group. Where a layer was calculated in two cells, and its lone fragment binds more strongly in the wider one than in the narrower, that gain is left out, as is any smaller repulsion. Once off its Al, the alane's amine is crowded with the precursor's residues, on its own layer's curve, but is raised by at most its binding."}, "checks_against_measurements": ["This model missed our pass mark against published processes (70% of each outcome right, and temperatures within 50 K, better than guessing their median and 75% in order). So did an earlier version, whose cases guided its changes. It ran at its own doses, on flat faces, and is fitted to no case, but wasn't built blind to any. Growth counted, self-limited or not, at any temperature that the paper tried, unless one foreign solid stayed favoured. The figures are rev-vdW-DF2's. Its new cases are too few for a pass. Of 6 processes that grew the metal, it grew it in 3, but all of those are just old cases with one more dose. In 6 that grew an oxide or a nitride, it grew no metal, but nothing else either. For 7 precursors, its temperatures of decomposition were a mean 219 K from the published ones (42% of the absolute temperature; +162 K with its sign), or 120 K (23%; +40 K) if their carbon can become graphite, against 85 K for guessing their median. Many of the published ones are only upper bounds, and one is disputed. On the old cases, which are no test of the changes, it grew the metal in 19 of the 24 that did (RPBE in 4, and rev-vdW-DF2 in 2 if every adsorbate crowds every other), and wrongly in 3 of the 11 that didn't. It was off by 78 K (16%; +58 K) in 18 lowest reported temperatures of growth, against 47 K for guessing, and by 267 K (50%; +255 K) in 8 of decomposition, or 126 K (24%; +37 K) with graphite, against 86 K. Temperatures outside 50 to 650 °C count as those ends, and without graphite 9 of the 15 precursors didn't decompose below 650 °C. Most of the processes that grew the metal burn the ligands of Ru, Rh or Ir, and none confirms the model's growth from a chloride, or of a silicide or an aluminide.", "The model also missed our pass mark on published processes for Co, Cu, Ni, Pt, W and four nitrides, with no silicide or aluminide among them. They were listed beforehand, but the model was then changed after runs on closely related cycles, and a few weren't calculated. In rev-vdW-DF2 it grew the metal in 13 of 15 that did (7 if every adsorbate crowds every other, and 4 in RPBE), though two of those were only a Cu precursor's own decomposition. The count stayed at 13 until more of nitrogen's steps were added, which made it 14, but that came after these results had been seen, so the gain is no test. It grew the metal in just 2 of 12 more that had been set aside as poorer tests. It grew a conducting nitride in 2 of 10 that did, and only from 450 °C. Of 28 that gave an oxide, another nitride or nothing, it wrongly grew the conductor in 11 (4 with that crowding), and nothing in 14. With O₂ or O₃ as the only co-reactant, all 12 processes of Co, Cu, Ni and W really gave oxides, but it gave the metal in 7. It was off by a mean 122 K (23% of the absolute temperature; +89 K with its sign) in 11 lowest reported temperatures of growth, most of all on the nitrides, against 79 K for guessing their median. In 11 temperatures of decomposition, many only bounds and none on Cu or Ni, it was off by 264 K (51%; +264 K), or 135 K (26%; +84 K) with graphite, against 66 K. Those figures count as 650 °C the 2 that didn't grow below that, and the 7 that didn't decompose (1 with graphite).", "Against the tabulated enthalpies of 26 whole reactions of 12 precursors (halides, carbonyls and RuO₄), for each molecule of precursor, the mean absolute error was 1.57 eV (47% of the mean size) in rev-vdW-DF2, 1.59 (47%) in r²SCAN+rVV10, 1.94 (57%) in optB88-vdW and 1.76 (52%) in RPBE. Every one was too far uphill in every method, so the methods' spread doesn't show this error. VASP repeated three of them in all but RPBE, and was a further 0.05 to 0.36 eV uphill (2% to 13% of the error). In rev-vdW-DF2, 93 differences between them of over 0.3 eV (5.1 on average) were 15% off, and 95% had the right sign. So rev-vdW-DF2 missed our pass mark (0.5 eV and 15%). For 3 that burn two precursors' ligands, the mean absolute error was 5.53 eV (8.9% of the mean size) in rev-vdW-DF2, 4.46 (7.1%) in r²SCAN+rVV10, 5.67 (9.1%) in optB88-vdW and 4.88 (7.8%) in RPBE. So rev-vdW-DF2 missed our pass mark (the same).", "Against 15 barriers of small molecules on Ru, Rh, Ir and NiAl, derived from measurements (three are those of functionals that match molecular beams, one of them RPBE), the mean absolute error was 0.41 eV (46% of the mean size) in rev-vdW-DF2, 0.50 (55%) in r²SCAN+rVV10, 0.35 (39%) in optB88-vdW and 0.16 (18%) in RPBE. On average rev-vdW-DF2 put the 7 from the gas 0.56 eV (77%) too low, the 5 splittings on the surface 0.29 eV (31%) too low and the 3 recombinations 0.28 eV (22%) too high. In rev-vdW-DF2, 29 differences between them of over 0.2 eV (0.87 on average) were 58% off, and 86% had the right sign. So rev-vdW-DF2 missed our pass mark (0.2 eV and 25%, with differences under 50% off and 85% right in sign). RPBE met it. Trends between faces are barely tested. No measured case had a halogen, a precursor or a large ligand, or was on Mo or a silicide.", "Against 9 binding energies of H, O and small molecules on Ru, Rh and Ir, derived from measurements, the mean absolute error was 0.33 eV (29% of the mean size) in rev-vdW-DF2, 0.49 (43%) in r²SCAN+rVV10, 0.33 (29%) in optB88-vdW and 0.29 (25%) in RPBE. In rev-vdW-DF2, all of them were too strong. RPBE's error is mostly that of NH₃ and two alkanes, which it binds too weakly or not at all. In rev-vdW-DF2, 7 differences between them of over 0.2 eV (0.61 on average) were 25% off, and 100% had the right sign. So rev-vdW-DF2 missed our pass mark (0.2 eV and 25%, with differences under 50% off and 85% right in sign). Trends between faces are barely tested. No measured case had a halogen, a precursor or a large ligand, or was on Mo or a compound."], "this_network": {"fragments": 73, "steps": {"with a saddle": 109, "with no saddle on their lowest proposed path": 2, "with an estimated top": 2, "dropped, since a fragment of theirs falls apart by itself": 1}, "layers": 19}, "how_steps_are_given": "Each functional's list is the reaction energy and the barrier (electronic, in eV), and log10 of the rate constant per second at 200, 300 and 400 °C. All are for the bare face, and count from reactants that lie apart, so crowding changes them. A rate is the constant times each reactant's coverage, and a landing's is for one site at its dose's pressure. The bonds and the prefactor are rev-vdW-DF2's, and the prefactor goes with the electronic barrier at 300 °C. The lists of fastest steps rank only scissions, chosen transfers and desorption, and not additions or most other reverse steps, which may be faster.", "cycle": {"simulation": "rev-vdW-DF2's at 100 °C", "outcome": "unlimited growth, off the film's composition, with solid Al2O3 favoured; the co-reactant by itself, from the clean face, goes on depositing its own metal", "its last cycle's balance for each Ru atom, to two figures, without traces but with side reactions, which an endless supply of gas can make huge": "Ru(CO)5(g) + 1.9e+07 AlH3(N(CH3)3)(g) → 0.087 Ru4Al13(s) + 0.65 RuAl6(s) + 1.9e+07 Al(s) + 1.9e+07 N(CH3)3(g) + 5 CO(g) + 2.9e+07 H2(g)", "route": "One closed route along that cycle's net flows, for one unit of RuAl6. Others run beside it, so its net reaction needn't be the balance.", "net": {"reaction": "Ru(CO)5(g) + 6 AlH3(N(CH3)3)(g) → RuAl6(s) + 6 N(CH3)3(g) + 5 CO(g) + 9 H2(g)", "electronic energy, and free energy at 200, 300 and 400 °C with each gas at 1 bar, in eV": {"rev-vdW-DF2": [1.31, -7.01, -8.61, -10.21], "r²SCAN+rVV10": [1.45, -6.87, -8.47, -10.08], "optB88-vdW": [2.34, -5.98, -7.58, -9.18], "RPBE": [-0.28, -8.6, -10.2, -11.8]}, "agreement": "The functionals agree on the sign at 300 °C, where they differ by up to 2.62 eV, or 30% of its mean size.", "by_other_methods": {"about": "Enthalpy at 298 K, partly from measurement. The gases and the solid's free atoms are in each method, in Gaussians, with rev-vdW-DF2's vibrations. The atoms condense by their elements' measured enthalpies of sublimation (CRC Handbook, 2000), and a compound forms from its elements in rev-vdW-DF2. It has no spin–orbit coupling, whose lowering of a heavy atom would put deposition further downhill. No rate or simulation uses it. Against the tabulated enthalpies of 12 reductions of gaseous halides and oxides by H₂, the mean absolute error was 0.46 eV (20% of the mean size) in ωB97M-V, 0.55 (23%) in ωB97M(2) and 0.35 (15%) in CCSD(T). So ωB97M-V missed our pass mark (0.5 eV and 15%). On the 26 reactions by which the slabs' methods were checked, the mean absolute error was 0.72 eV (21% of the mean size) in ωB97M-V, 0.85 (25%) in ωB97M(2) and 0.32 (9.4%) in CCSD(T). On the 3 that burn ligands, the mean absolute error was 1.68 eV (2.7% of the mean size) in ωB97M-V, 1.68 (2.7%) in ωB97M(2) and 0.32 (2.1%) in CCSD(T) (on the 1 that gave a value). No scored case had Rh or Ir.", "enthalpy_at_25_°C_eV": {"CCSD(T)": 0.31, "ωB97M-V": 0.28, "ωB97M(2)": 1.14}}}, "doses": [{"dose": "Ru(CO)5", "sum": "Ru(CO)5(g) + 6 Al* → RuAl6(s) + 5 CO(g)", "steps": [{"step": "Ru(CO)5(g) → Ru(CO)5*", "rev-vdW-DF2": [-4.25, 0.0, 3.7, 3.7, 3.6], "r²SCAN+rVV10": [-4.86, 0.0, 3.7, 3.7, 3.6], "optB88-vdW": [-4.01, 0.0, 3.7, 3.7, 3.6], "RPBE": [-2.15, 0.0, 3.7, 3.7, 3.6]}, {"step": "Ru(CO)5* → Ru(CO)4* + CO*", "note": "Its lowest proposed path had no saddle. Any further barrier is the height of a pose on that path over the lowest one.", "rev-vdW-DF2": [-1.87, 0.0, 13.0, 13.1, 13.1], "r²SCAN+rVV10": [-2.16, 0.0, 13.0, 13.1, 13.1], "optB88-vdW": [-1.79, 0.0, 13.0, 13.1, 13.1], "RPBE": [-1.7, 0.0, 13.0, 13.1, 13.1], "log10_prefactor": 13.1}, {"step": "Ru(CO)4* → Ru(CO)3* + CO*, with no saddle by assumption", "note": "Many starts of Ru(CO)4* fell apart as they relaxed on the learned potential PET-MAD, so the simulation lets it split and rejoin with no saddle, beside any path that has one. DFT didn't test that.", "reaction_energy_eV": {"rev-vdW-DF2": 0.12, "r²SCAN+rVV10": 0.25, "optB88-vdW": 0.1, "RPBE": -0.12}}, {"step": "Ru(CO)3* → Ru(CO)2* + CO*", "rev-vdW-DF2": [-0.23, 0.09, 11.9, 12.0, 12.2], "r²SCAN+rVV10": [-0.16, 0.09, 11.8, 12.0, 12.1], "optB88-vdW": [-0.3, 0.06, 12.2, 12.3, 12.4], "RPBE": [-0.45, 0.07, 12.0, 12.1, 12.2], "bonds_at_the_saddle": "Ru–C 2.35 Å", "log10_prefactor": 12.8}, {"step": "Ru(CO)2* → Ru(CO)* + CO*", "rev-vdW-DF2": [0.37, 0.37, 9.3, 10.0, 10.5], "r²SCAN+rVV10": [0.47, 0.47, 8.8, 9.6, 10.2], "optB88-vdW": [0.3, 0.3, 10.0, 10.6, 11.0], "RPBE": [0.12, 0.19, 11.2, 11.6, 11.9], "bonds_at_the_saddle": "Ru–C 3.16 Å", "log10_prefactor": 13.3}, {"step": "Ru(CO)* → Ru* + CO*", "note": "Its lowest proposed path had no saddle. Any further barrier is the height of a pose on that path over the lowest one.", "rev-vdW-DF2": [-0.49, 0.0, 13.0, 13.1, 13.1], "r²SCAN+rVV10": [-0.41, 0.0, 13.0, 13.1, 13.1], "optB88-vdW": [-0.53, 0.0, 13.0, 13.1, 13.1], "RPBE": [-0.58, 0.0, 13.0, 13.1, 13.1], "log10_prefactor": 13.1}, {"step": "CO* → CO(g)", "times": "5", "rev-vdW-DF2": [2.26, 2.26, -7.7, -3.7, -0.9], "r²SCAN+rVV10": [2.42, 2.42, -9.4, -5.1, -2.1], "optB88-vdW": [2.2, 2.2, -7.1, -3.2, -0.5], "RPBE": [1.9, 1.9, -3.9, -0.5, 1.8], "log10_prefactor": 16.2}, {"step": "Ru* → Ru(s)", "reaction_energy_eV": {"rev-vdW-DF2": -1.53, "r²SCAN+rVV10": -1.58, "optB88-vdW": -1.46, "RPBE": -1.42}}, {"step": "1/6 Ru(s) + Al* → 1/6 RuAl6(s)", "times": "6", "reaction_energy_eV": {"rev-vdW-DF2": 0.51, "r²SCAN+rVV10": 0.47, "optB88-vdW": 0.54, "RPBE": 0.26}}]}, {"dose": "AlH3(N(CH3)3)", "sum": "6 AlH3(N(CH3)3)(g) → 6 Al* + 6 N(CH3)3(g) + 9 H2(g)", "steps": [{"step": "AlH3(N(CH3)3)(g) → AlH3(N(CH3)3)*", "times": "6", "rev-vdW-DF2": [-3.71, 0.0, 4.9, 4.9, 4.9], "r²SCAN+rVV10": [-4.13, 0.0, 4.9, 4.9, 4.9], "optB88-vdW": [-3.58, 0.0, 4.9, 4.9, 4.9], "RPBE": [-2.74, 0.0, 4.9, 4.9, 4.9]}, {"step": "AlH3(N(CH3)3)* → AlH3* + N(CH3)3*", "times": "6", "rev-vdW-DF2": [0.11, 0.72, 6.9, 8.1, 9.0], "r²SCAN+rVV10": [0.08, 0.74, 6.6, 7.9, 8.8], "optB88-vdW": [0.15, 0.71, 6.9, 8.2, 9.0], "RPBE": [0.31, 0.67, 7.4, 8.5, 9.3], "bonds_at_the_saddle": "Al–N 3.63 Å", "log10_prefactor": 14.4}, {"step": "N(CH3)3* → N(CH3)3(g)", "times": "6", "rev-vdW-DF2": [1.11, 1.11, 6.0, 7.9, 9.1], "r²SCAN+rVV10": [1.25, 1.25, 4.5, 6.6, 8.1], "optB88-vdW": [1.16, 1.16, 5.5, 7.4, 8.7], "RPBE": [0.13, 0.13, 13.0, 13.1, 13.1], "log10_prefactor": 17.7}, {"step": "AlH3* → AlH2* + H*", "times": "6", "rev-vdW-DF2": [0.04, 0.04, 12.3, 12.4, 12.6], "r²SCAN+rVV10": [0.02, 0.04, 12.6, 12.7, 12.8], "optB88-vdW": [0.05, 0.05, 12.2, 12.4, 12.5], "RPBE": [0.07, 0.07, 12.0, 12.2, 12.3], "bonds_at_the_saddle": "Al–H 2.45 Å", "log10_prefactor": 12.8}, {"step": "AlH2* → AlH* + H*", "times": "6", "rev-vdW-DF2": [-0.13, 0.06, 12.9, 13.0, 13.0], "r²SCAN+rVV10": [-0.18, 0.06, 12.8, 12.9, 13.0], "optB88-vdW": [-0.05, 0.07, 12.8, 12.9, 12.9], "RPBE": [0.01, 0.07, 12.8, 12.9, 13.0], "bonds_at_the_saddle": "Al–H 2.51 Å", "log10_prefactor": 13.5}, {"step": "AlH* → Al* + H*", "times": "6", "rev-vdW-DF2": [-0.24, 0.02, 13.0, 13.1, 13.1], "r²SCAN+rVV10": [-0.27, 0.02, 13.0, 13.1, 13.1], "optB88-vdW": [-0.23, 0.03, 13.0, 13.1, 13.1], "RPBE": [-0.21, 0.02, 13.0, 13.1, 13.1], "bonds_at_the_saddle": "Al–H 2.25 Å", "log10_prefactor": 13.2}, {"step": "2 H* → H2*", "times": "9", "rev-vdW-DF2": [0.52, 0.54, 7.8, 8.9, 9.7], "r²SCAN+rVV10": [0.66, 0.67, 6.3, 7.7, 8.7], "optB88-vdW": [0.5, 0.53, 8.0, 9.1, 9.9], "RPBE": [0.49, 0.51, 8.1, 9.2, 10.0], "bonds_at_the_saddle": "H–H 1.18 Å", "log10_prefactor": 13.7}, {"step": "H2* → H2(g)", "times": "9", "rev-vdW-DF2": [0.78, 0.78, 6.4, 7.8, 8.7], "r²SCAN+rVV10": [0.94, 0.94, 4.7, 6.4, 7.5], "optB88-vdW": [0.69, 0.69, 7.4, 8.6, 9.4], "RPBE": [0.56, 0.56, 8.7, 9.7, 10.4], "log10_prefactor": 14.7}]}]}, "competing_reactions": {"fastest_steps_of_each_reactant_and_ligand": {"Ru(CO)5*": [{"step": "Ru(CO)5* → Ru(CO)4* + CO*", "values": "as above"}, {"step": "Ru(CO)5* → Ru(CO)3* + 2 CO*, with no saddle by assumption", "note": "Many starts of Ru(CO)5* fell apart as they relaxed on the learned potential PET-MAD, so the simulation lets it split and rejoin with no saddle, beside any path that has one. DFT didn't test that.", "reaction_energy_eV": {"rev-vdW-DF2": -1.75, "r²SCAN+rVV10": -1.91, "optB88-vdW": -1.69, "RPBE": -1.82}}, {"step": "Ru(CO)5* → Ru(CO)5(g)", "rev-vdW-DF2": [4.25, 4.25, -26.0, -18.1, -12.6], "r²SCAN+rVV10": [4.86, 4.86, -32.6, -23.5, -17.2], "optB88-vdW": [4.01, 4.01, -23.4, -16.0, -10.8], "RPBE": [2.15, 2.15, -3.7, 0.3, 3.1], "log10_prefactor": 19.2}], "AlH3(N(CH3)3)*": [{"step": "AlH3(N(CH3)3)* → AlH2(N(CH3)3)* + H*", "rev-vdW-DF2": [-0.33, 0.07, 12.9, 13.0, 13.0], "r²SCAN+rVV10": [-0.51, 0.07, 12.8, 12.9, 13.0], "optB88-vdW": [-0.22, 0.09, 12.7, 12.8, 12.9], "RPBE": [-0.31, 0.08, 12.8, 12.9, 13.0], "bonds_at_the_saddle": "Al–H 2.48 Å", "log10_prefactor": 13.6}, {"step": "AlH3(N(CH3)3)* → AlH3* + N(CH3)3*", "values": "as above"}, {"step": "AlH3(N(CH3)3)* → AlH3(N(CH3)3)(g)", "rev-vdW-DF2": [3.71, 3.71, -21.8, -15.1, -10.4], "r²SCAN+rVV10": [4.13, 4.13, -26.4, -18.8, -13.6], "optB88-vdW": [3.58, 3.58, -20.4, -13.9, -9.4], "RPBE": [2.74, 2.74, -11.5, -6.5, -3.1], "log10_prefactor": 17.5}], "CO*": [{"step": "CO* → C* + O*", "rev-vdW-DF2": [-0.01, 1.72, -5.9, -2.8, -0.6], "r²SCAN+rVV10": [-0.24, 1.76, -6.2, -3.1, -0.8], "optB88-vdW": [0.01, 1.74, -6.1, -3.0, -0.8], "RPBE": [0.45, 2.13, -10.2, -6.3, -3.6], "bonds_at_the_saddle": "C–O 1.71 Å", "log10_prefactor": 12.4}, {"step": "CO* → CO(g)", "values": "as above"}], "N(CH3)3*": [{"step": "N(CH3)3* → CH3N(CH2)CH3* + H*", "rev-vdW-DF2": [-0.24, 0.6, 7.7, 8.6, 9.2], "r²SCAN+rVV10": [-0.4, 0.58, 7.8, 8.7, 9.3], "optB88-vdW": [-0.07, 0.71, 6.5, 7.6, 8.3], "RPBE": [-0.03, 0.77, 5.9, 7.1, 7.9], "bonds_at_the_saddle": "C–H 1.50 Å", "log10_prefactor": 13.8}, {"step": "N(CH3)3* → N(CH3)3(g)", "values": "as above"}]}, "the_precursor_alone": {"about": "One dose and purge of the precursor on the clean face at 400 °C, in rev-vdW-DF2's simulation.", "gases_given_off_less_taken_up_per_nm2": {"CO(g)": 650000, "Ru(CO)5(g)": -130000, "CO2(g)": 0.083}, "left_on_each_nm2": {"C*": 1.7, "O*": 1.6, "CO*": 1.4, "Al*": 0.14}, "one_of_its_routes": "Ru(CO)5(g) → Ru(s) + 5 CO(g)", "steps": [{"step": "Ru(CO)5(g) → Ru(CO)5*", "values": "as above"}, {"step": "Ru(CO)5* → Ru(CO)3* + 2 CO*, with no saddle by assumption", "values": "as above"}, {"step": "Ru(CO)3* → Ru(CO)2* + CO*", "values": "as above"}, {"step": "Ru(CO)2* → Ru(CO)* + CO*", "values": "as above"}, {"step": "Ru(CO)* → Ru* + CO*", "values": "as above"}, {"step": "CO* → CO(g)", "times": "5", "values": "as above"}, {"step": "Ru* → Ru(s)", "values": "as above"}]}, "by_thermodynamics": {"about": "Each reactant's most favourable overall reaction by itself or with the film, whatever its rate, among the calculated solids and this network's gases, by rev-vdW-DF2's free energy at 300 °C.", "Ru(CO)5": {"reaction": "10/3 RuAl(s) + Ru(CO)5(g) → 5/3 Al2O3(s) + 13/3 Ru(s) + 5 C(s)", "electronic energy, and free energy at 200, 300 and 400 °C with each gas at 1 bar, in eV": {"rev-vdW-DF2": [-15.84, -13.68, -13.25, -12.81], "r²SCAN+rVV10": [-16.92, -14.76, -14.33, -13.89], "optB88-vdW": [-16.55, -14.39, -13.96, -13.52], "RPBE": [-11.03, -8.86, -8.43, -8.0]}, "agreement": "The functionals agree on the sign at 300 °C, where they differ by up to 5.90 eV, or 47% of its mean size."}, "AlH3(N(CH3)3)": {"reaction": "AlH3(N(CH3)3)(g) → AlN(s) + 3 CH4(g)", "electronic energy, and free energy at 200, 300 and 400 °C with each gas at 1 bar, in eV": {"rev-vdW-DF2": [-4.87, -5.97, -6.21, -6.44], "r²SCAN+rVV10": [-5.29, -6.39, -6.63, -6.86], "optB88-vdW": [-4.94, -6.04, -6.27, -6.5], "RPBE": [-4.98, -6.09, -6.32, -6.55]}, "agreement": "The functionals agree on the sign at 300 °C, where they differ by up to 0.42 eV, or 7% of its mean size."}}, "decomposition_in_the_gas": {"method": "Single points in Gaussian bases in our DFT code, on PBE0-D3(BJ) structures, for the single steps that a search with the learned potential OrbMol-v2 found likeliest. Saddles have transition-state theory's rates, and bonds that break without one a ceiling, from rejoining at every collision. The rates are for 10 Pa of the vapour in 100 Pa of N2, and are forward ones alone, so less is lost where the products rejoin. Surfaces, chains and routes of several steps aren't counted, and can be far faster. Against 5 measured rates of silanes' and aluminium alkyls' eliminations at high pressure, the rates were off by a mean factor of 18.1 in ωB97M-V, 19.8 in PBE0-D3(BJ) and 86.0 in r²SCAN-D4. As free-energy barriers, in ωB97M-V, 8 differences between them of over 0.2 eV (0.68 on average) were 29% off, and 100% had the right sign. So ωB97M-V missed our pass mark (tenfold, with differences under 50% off and 85% right in sign). No transition metal's rate was checked, nor the slowing at low pressure. These rates aren't in the simulation.", "Ru(CO)5": {"fastest_at_400_°C": "Ru(CO)5 → Ru(CO)4 + CO", "log10 of a ceiling on the calculated channels' forward rate per second at 200, 300 and 400 °C": {"ωB97M-V": [3.6, 5.0, 5.8], "PBE0-D3(BJ)": [2.6, 4.4, 5.4], "r²SCAN-D4": [2.2, 4.2, 5.2], "ωB97M(2)": [2.8, 4.5, 5.4], "CCSD(T)": [3.7, 5.1, 5.8]}}, "AlH3(N(CH3)3)": {"fastest_at_400_°C": "AlH3(N(CH3)3) → AlH3 + N(CH3)3", "log10 of a ceiling on the calculated channels' forward rate per second at 200, 300 and 400 °C": {"ωB97M-V": [2.3, 4.2, 5.3], "PBE0-D3(BJ)": [2.3, 4.2, 5.3], "r²SCAN-D4": [2.0, 4.1, 5.2], "ωB97M(2)": [2.2, 4.2, 5.3], "CCSD(T)": [2.1, 4.1, 5.3]}}}}, "simulated_growth": {"about": "Simulated every 25 °C. Growth is the metal's atoms a nm² in the last cycle, and counts from 0.15. It's unlimited, as in chemical vapour deposition, if it's over 30 or if a dose of the precursor by itself still deposits over a quarter as much after 200 to 1,900 s of it, on the shared steps, which lack any traps or routes that this cycle's add. That deposit may then still be changing, by tenfold or more. What one reactant deposits otherwise is named at about that share, and etching is a net loss of the metal. Such rates assume an endless supply of gas. Self-limited growth needn't be saturated, since the cycle may clear the residues that stop a reactant by itself. A window is where growth is self-limited, the metal's share of the deposit is within 9 at.% of the film's, the precursor doesn't go on depositing with its residues, and no foreign solid is named. One is named only if it's favoured at the end of every dose (in unlimited growth, of the precursor's), among the elements and the incomplete set of compounds, nearly all binary, that were calculated. The face also has to hold over one atom a nm² of each of its foreign elements, even if only in whole ligands, so a solid may be favoured within a window too. Of several, the one that gains most for each of its atoms is named, though another may be more stable. All four functionals put every checked deposition from a halide, a carbonyl or RuO4 too far uphill, by about half of its enthalpy's mean size, so a lack of growth, or etching, may be false even where they agree.", "doubt": "Any metal from the precursor by itself grows at this compound face's rates, though it would soon cover the face, so such growth may be false. The precursor's carbon has no sink in the model's main runs, so any that stays shuts the face, and limits the growth by assumption. A lack of deposition by the precursor alone, or a window's upper end, is therefore no sign that it's stable. In the other limit, if its carbon can also become graphite with no barrier, which may be too easy, the precursor alone first goes on depositing at 125 °C in rev-vdW-DF2. Only bare C atoms and chains become graphite, so any other fragments can jam the face, and delay that by over 100 K.", "rev-vdW-DF2": {"outcomes": {"50 to 75 °C": "the cycles deposit an excess of the co-reactant's metal, with solid Al2O3 favoured; the co-reactant by itself, from the clean face, goes on depositing its own metal", "100 to 150 °C": "unlimited growth, off the film's composition, with solid Al2O3 favoured; the co-reactant by itself, from the clean face, goes on depositing its own metal", "175 to 650 °C": "unlimited growth, off the film's composition, with solid C favoured; the co-reactant by itself, from the clean face, goes on depositing its own metal"}, "°C": [100, 150, 200, 250, 300, 350, 400], "Ru in a cycle": [0.17, 3.4, 54, 1200, 15000, 110000, 130000], "Al in a cycle": [3400000, 9800000, 11000000, 12000000, 12000000, 11000000, 11000000], "Ru from the precursor alone, with no sink for its carbon": [0.12, 3.1, 54, 1200, 15000, 110000, 130000], "Ru from the precursor alone, if its residues can form solids, and its carbon graphite, with no barrier": [0.12, 3.1, 54, 1200, 15000, 120000, 130000], "atoms from AlH3(N(CH3)3) alone, in one dose after a long exposure of the clean face": [3400000, 9800000, 11000000, 12000000, 12000000, 11000000, 11000000], "C left in broken ligands by its first dose": [0, 0, 0, 0, 0.007, 0.2, 1.7]}, "r²SCAN+rVV10": {"outcomes": {"50 to 125 °C": "the cycles deposit an excess of the co-reactant's metal, with solid Al2O3 favoured; the co-reactant by itself, from the clean face, goes on depositing its own metal", "150 to 300 °C": "unlimited growth, off the film's composition, with solid Al2O3 favoured; the co-reactant by itself, from the clean face, goes on depositing its own metal", "325 to 650 °C": "unlimited growth, off the film's composition, with solid C favoured; the co-reactant by itself, from the clean face, goes on depositing its own metal"}, "°C": [100, 150, 200, 250, 300, 350, 400], "Ru in a cycle": [0, 0.32, 3.5, 35, 580, 6600, 51000], "Al in a cycle": [2100000, 9100000, 11000000, 12000000, 12000000, 11000000, 11000000], "Ru from the precursor alone, with no sink for its carbon": [0, 0.28, 2.7, 35, 580, 6400, 47000], "Ru from the precursor alone, if its residues can form solids, and its carbon graphite, with no barrier": [0, 0.28, 2.7, 35, 580, 6600, 51000], "atoms from AlH3(N(CH3)3) alone, in one dose after a long exposure of the clean face": [2100000, 9100000, 11000000, 12000000, 12000000, 11000000, 11000000], "C left in broken ligands by its first dose": [0, 0, 0, 0, 0, 0.051, 0.74]}, "optB88-vdW": {"outcomes": {"50 to 75 °C": "the cycles deposit an excess of the co-reactant's metal, with solid Al2O3 favoured; the co-reactant by itself, from the clean face, goes on depositing its own metal", "100 to 125 °C": "unlimited growth, off the film's composition, with solid Al2O3 favoured; the co-reactant by itself, from the clean face, goes on depositing its own metal", "150 to 650 °C": "unlimited growth, off the film's composition, with solid C favoured; the co-reactant by itself, from the clean face, goes on depositing its own metal"}, "°C": [100, 150, 200, 250, 300, 350, 400], "Ru in a cycle": [1.1, 12, 360, 6400, 61000, 140000, 130000], "Al in a cycle": [4600000, 13000000, 13000000, 12000000, 12000000, 11000000, 11000000], "Ru from the precursor alone, with no sink for its carbon": [0.46, 12, 360, 6400, 62000, 140000, 130000], "Ru from the precursor alone, if its residues can form solids, and its carbon graphite, with no barrier": [0.46, 12, 360, 6400, 62000, 140000, 130000], "atoms from AlH3(N(CH3)3) alone, in one dose after a long exposure of the clean face": [4600000, 13000000, 13000000, 12000000, 12000000, 11000000, 11000000], "C left in broken ligands by its first dose": [0, 0, 0, 0, 0.0061, 0.26, 1.1]}, "RPBE": {"outcomes": {"50 to 100 °C": "unlimited growth, off the film's composition, with solid Al2O3 favoured; the co-reactant by itself, from the clean face, goes on depositing its own metal", "125 to 650 °C": "unlimited growth, off the film's composition, with solid C favoured; the co-reactant by itself, from the clean face, goes on depositing its own metal"}, "°C": [100, 150, 200, 250, 300, 350, 400], "Ru in a cycle": [24, 370, 1600, 760, 1600, 5400, 13000], "Al in a cycle": [1500, 27000, 300000, 2300000, 12000000, 11000000, 11000000], "Ru from the precursor alone, with no sink for its carbon": [24, 370, 1800, 8000, 30000, 95000, 130000], "Ru from the precursor alone, if its residues can form solids, and its carbon graphite, with no barrier": [24, 370, 1800, 8000, 30000, 95000, 130000], "atoms from AlH3(N(CH3)3) alone, in one dose after a long exposure of the clean face": [1500, 27000, 300000, 2300000, 12000000, 11000000, 11000000], "C left in broken ligands by its first dose": [0, 0, 0, 0, 0, 0, 0]}, "rev-vdW-DF2, if every adsorbate crowds every other": {"50 to 125 °C": "the cycles deposit an excess of the co-reactant's metal; the co-reactant by itself, from the clean face, goes on depositing its own metal", "150 to 175 °C": "unlimited growth, off the film's composition; the co-reactant by itself, from the clean face, goes on depositing its own metal", "200 to 275 °C": "unlimited growth, off the film's composition, with solid Al2O3 favoured; the co-reactant by itself, from the clean face, goes on depositing its own metal", "300 to 650 °C": "unlimited growth, off the film's composition, with solid C favoured; the co-reactant by itself, from the clean face, goes on depositing its own metal"}}, "one_simulated_cycle": {"about": "Cycle 22 of rev-vdW-DF2's simulation at 100 °C, on each nm². Only the largest amounts are given.", "doses": [{"dose": "Ru(CO)5", "gases_given_off_less_taken_up": {"CO(g)": 0.84, "N(CH3)3(g)": 0.25, "Ru(CO)5(g)": -0.17, "H2(g)": 0.14}, "left_after_its_purge": {"Al*": 14, "H*": 7.0, "AlH*": 4.3, "Ru(CO)4*": 2.2, "Al(N(CH3)3)*": 0.63, "CO*": 0.24}, "change_in_solids": {"Al(s)": -0.78, "RuAl6(s)": 0.08}}, {"dose": "AlH3(N(CH3)3)", "gases_given_off_less_taken_up": {"H2(g)": 5100000, "AlH3(N(CH3)3)(g)": -3400000, "N(CH3)3(g)": 3400000, "CO(g)": 0.029}, "left_after_its_purge": {"Al*": 14, "H*": 7.6, "AlH*": 3.9, "Ru(CO)4*": 2.2, "Al(N(CH3)3)*": 0.8, "CO*": 0.43}, "change_in_solids": {"Al(s)": 3400000, "RuAl6(s)": 0.034}}]}, "simulated_window_up_to_400_°C": {"rev-vdW-DF2": "none", "r²SCAN+rVV10": "none", "optB88-vdW": "none", "RPBE": "none", "agreement": "No functional has one.", "rev-vdW-DF2, if every adsorbate crowds every other": "none"}}